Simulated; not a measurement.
{"formula": "C6H16Cu2N2O12", "space_group": "P-1", "property": "Bader charges", "method": {"name": "r²SCAN+rVV10, with Bader's analysis of the density", "program": "our DFT code", "known_error": "In our tests on over 100 crystals, our DFT code's and VASP's mean charges of an element differed by 0.01 e in the median, and by about 0.3 e at most, in perchlorates, where our DFT code's match a calculation with all the electrons."}, "notes": ["Sites are numbered by element in the order of the structure's list, and are given only where an element's atoms differ by 0.05 e or more.", "A Bader charge is not an oxidation state: in a salt it's usually smaller, and in an alloy it also counts how the atoms share the space.", "Our own script averages the atoms' charges, and gives any maximum of the density on a bond between two like atoms of a non-metal or metalloid to those atoms.", "The remaining notes are on the crystal's structure and ground state.", "r²SCAN binds monovalent Cu in oxides too weakly against divalent Cu and the metal, by about 0.1 eV for each Cu atom in our test against measurement. So it makes Cu₂O unstable against CuO and Cu, though the real one is stable.", "Without a U, the gap in r²SCAN+rVV10 of a compound with moments on an open d shell can be several times too narrow.", "r²SCAN+rVV10 can choose the wrong magnetic order, or give one to a crystal that really has none."], "values": {"mean_charges_e": {"N": -1.32, "H": 0.5, "Cu": 1.22, "C": 1.2, "O": -1.26}, "charges_of_unlike_sites_e": {"H1": 0.08, "H2": 0.09, "H3": 0.66, "H4": 0.63, "H5": 0.63, "H6": 0.63, "H7": 0.65, "H8": 0.65, "C1": 1.52, "C2": 0.36, "C3": 1.72, "O1": -1.21, "O2": -1.28, "O3": -1.23, "O4": -1.26, "O5": -1.27, "O6": -1.28}, "mean_basin_volumes_Å3": {"N": 12.0, "H": 2.9, "Cu": 10.4, "C": 5.9, "O": 16.8}}, "structure": {"cell": {"a": 6.68, "b": 7.195, "c": 7.797, "alpha": 74.03, "beta": 89.75, "gamma": 67.2}, "sites": [["N", "2i", 0.0608, 0.3856, 0.328], ["H", "2i", 0.1057, 0.7483, 0.7975], ["H", "2i", 0.1398, 0.0688, 0.3381], ["H", "2i", 0.2968, 0.8707, 0.0783], ["H", "2i", 0.322, 0.1081, 0.7881], ["H", "2i", 0.3364, 0.7052, 0.5383], ["H", "2i", 0.4336, 0.1564, 0.6096], ["H", "2i", 0.412, 0.845, 0.6301], ["H", "2i", 0.5111, 0.674, 0.0662], ["Cu", "2i", 0.2353, 0.5363, 0.2348], ["C", "2i", 0.0224, 0.5835, 0.5272], ["C", "2i", 0.0596, 0.2297, 0.2465], ["C", "2i", 0.1834, 0.2476, 0.083], ["O", "2i", 0.1333, 0.6734, 0.4306], ["O", "2i", 0.1945, 0.1334, 0.9859], ["O", "2i", 0.268, 0.3845, 0.0506], ["O", "2i", 0.3814, 0.7173, 0.1308], ["O", "2i", 0.3905, 0.0525, 0.6919], ["O", "2i", 0.4633, 0.72, 0.5853]], "relaxed_in": "r²SCAN+rVV10", "starting_structure": "a measured one from the Crystallography Open Database"}, "ground_state": {"method": "r²SCAN+rVV10", "program": "our DFT code", "energy_above_hull_meV_per_atom": 108, "magnetic_order": "antiferromagnetic"}, "notes_on_the_results": {"notes": ["The remaining notes are on the crystal's structure and ground state.", "Its volume ends 6% smaller than in the measured structure from which it began. The calculation leaves out thermal and zero-point expansion."]}, "run_times": {"this_property": ["Our DFT code, r²SCAN+rVV10 single point with Bader charges (38 atoms, 120 k-points, spin-polarised): 1.8 min on 16 vCPUs (AMD EPYC)."]}}